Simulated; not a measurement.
{"formula": "Sc3Ni6P5", "space_group": "Pmmn", "property": "orbital make-up of the electronic states", "method": {"name": "r²SCAN, with Löwdin's projections of the states", "program": "our DFT code", "known_error": "In our tests on 61 crystals, our DFT code and VASP agreed within 0.05 eV on a centre and 1 point on a share nine times in ten, but another choice of orbitals often changes a share by 10 to 60% of itself, and typically moves a centre by 0.1 eV, or by 0.3 for an early metal's d and 0.7 for a metal's p."}, "notes": ["Our DFT code projects the states on free atoms' orbitals, made orthogonal by Löwdin's method, and our own script averages over energy, so counts and shares are approximate.", "A shell's centre is the mean energy of the middle 80% of its filled states, over all its element's atoms, and its marks are the means around their 10% and 90% points. Its count includes its share of the bonds, so a formally empty shell has one too.", "Energies are from the Fermi level, and states are counted down to −12 eV, or −17 for Sc 3d and P 3p. A shell may have gaps between its marks, so its centre is a mean and needn't be a level. Weight in a distant band can pull a mark far out, and the centre too.", "Densities of states are of both spins, and are converged to about 5%, except beside narrow peaks and in dips. Those at the Fermi level are averaged over about 0.1 eV, so beside a steep edge they take in its tail.", "The rest of the states lies in shells that aren't named, such as most elements' outer s, or in no orbital, as between the atoms. Most metals' empty p shells aren't projected on, so their neighbours' counts and shares take in part of that weight.", "The d shell of Sc is wide enough to take in part of the neighbours' states, so its weight in the filled states and at the Fermi level can be too high."], "values": {"filled_shells": {"Sc 3d": {"electrons_per_atom": 2.0, "centre_eV": -2.72, "lower_mark_eV": -8.1, "upper_mark_eV": -0.3}, "Ni 3d": {"electrons_per_atom": 8.9, "centre_eV": -2.53, "lower_mark_eV": -4.7, "upper_mark_eV": -0.9}, "P 3p": {"electrons_per_atom": 3.9, "centre_eV": -4.83, "lower_mark_eV": -6.9, "upper_mark_eV": -1.3}}, "states_at_the_fermi_level_per_eV_per_atom": 0.54, "mean_states_per_eV_per_atom_in_ranges_from_the_fermi_level": {"−1.5 to 0 eV": 0.69, "−0.3 to 0 eV": 0.69, "0 to 0.3 eV": 0.43, "0 to 1.5 eV": 0.36}, "shares_at_the_fermi_level_percent": {"Ni 3d": 49, "Sc 3d": 23, "P 3p": 22, "the rest": 7}, "states_at_the_fermi_level_per_eV_per_atom_of_its_element": {"Sc 3d": 0.57, "Ni 3d": 0.61, "P 3p": 0.33}}, "structure": {"origin_choice": 2, "cell": {"a": 3.627, "b": 11.216, "c": 9.031}, "sites": [["Sc", "2a", 0.25, 0.25, 0.2442], ["Sc", "4e", 0.25, 0.5912, 0.256], ["Ni", "2b", 0.25, 0.75, 0.0206], ["Ni", "2b", 0.25, 0.75, 0.516], ["Ni", "4e", 0.25, 0.0798, 0.4934], ["Ni", "4e", 0.25, 0.5607, 0.8954], ["P", "2a", 0.25, 0.25, 0.6307], ["P", "4e", 0.25, 0.1275, 0.9744], ["P", "4e", 0.25, 0.5807, 0.6526]], "relaxed_in": "r²SCAN", "starting_structure": "a calculated one from the Alexandria database"}, "ground_state": {"method": "r²SCAN", "program": "our DFT code", "energy_above_hull_meV_per_atom": 26, "magnetic_order": "none"}, "notes_on_the_results": {"notes": ["Within 1.5 eV of the Fermi level the density of states, per eV and atom and averaged over about 0.1 eV, is highest (0.90) at the lower end of that range. Within 1.5 eV of the Fermi level it is lowest (0.26) at +1.30 eV."]}, "run_times": {"this_property": ["Our DFT code, r²SCAN single point with density of states (28 atoms, 160 k-points, 864-point k-mesh for the density of states): 3.3 min on 16 vCPUs (Intel Xeon)."]}}